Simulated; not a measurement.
{"property": "adsorption energy", "adsorbate": "GaMe3", "adsorbate_name": "trimethylgallium", "adsorbate_formula": "C3H9Ga", "surface": "bare monoclinic HfO₂(001)", "series": ["Adsorption of the compounds MMe3 on bare monoclinic HfO₂(001), changing the central atom M", "Adsorption of GaMe3 on bare HfO₂, changing its form and face", "Adsorption of GaMe3 on monoclinic HfO₂(001), changing how the surface is ended"], "definition": "The energy of the slab with one adsorbate, less those of the relaxed clean slab and the free adsorbate, so that a negative one means binding. It has no zero-point, thermal or spin–orbit term.", "method": "Plane-wave PAW DFT, with a dipole correction and Gaussian smearing of 0.01 eV, extrapolated to none. r²SCAN+rVV10 relaxed the slabs at a cutoff of 570 eV with the Γ point. rev-vdW-DF2, RPBE-D3, HSE06-D3 and ωB97M-V are self-consistent single points on those structures, at 510 eV (570 for ωB97M-V). D3 is the dftd3 library's, with zero damping for RPBE and Becke–Johnson damping for HSE06. The free adsorbate is in a box, at Γ, relaxed from a conformer that the learned potential OrbMol chose. The DFT code's cutoffs are the middle of a smooth edge, and its single points have its search for lower electronic states. The slab's runs have no spin, and that with the adsorbate was tested for a magnetic state.", "slab": "The slab was cut from the bulk crystal, with 4 trilayers, of which the lowest is held. Its back is bare and relaxed. Its cell has 64 O and 32 Hf, and one adsorbate on one side, which is 0.95 per nm².", "search": "The learned potential PET-MAD with D3 and another learned potential proposed poses from 240 starts and 48 further moves. DFT took a few steps in 10 trials, and went on to relax 3. The search was for the whole molecule, and didn't look for its reactions, whose products may lie much lower. Starts were put in contact, so a barrier may lie between the gas and a structure here.", "known_errors": "Against 25 measured energies of small molecules on bare MgO, TiO₂ and ZnO, r²SCAN+rVV10 passed our check. It missed them by 0.12 eV on average (20% of their mean), always binding too strongly, and changes between like cases by 0.08 eV (23%). The other methods' errors in the energies were 9% in rev-vdW-DF2, 17% in RPBE-D3, 24% in HSE06-D3 and 19% in ωB97M-V. None of those adsorbates had Ga, so this case counts as unchecked. In 76 adsorptions of molecules on silicon and, less often, its oxide and nitride, mostly weak ones, the mean differences from our values corrected to CCSD(T) were 8% (0.05 eV) for r²SCAN+rVV10, 10% for rev-vdW-DF2, 12% for ωB97M-V, 15% for RPBE-D3 and 17% for HSE06-D3. In 70 random cases, two searches that were at least as thorough as this one differed by over 0.05 eV in five (by up to 1.2 eV, or about 50%), and in a sixth only one of them found a minimum with the molecule whole. So a lower structure is missed in a few per cent or more. In 25 cases, 1.3 to 2 times the area moved the energy by 0.02 eV on average (1%), and 0.19 at most. In 27 cases on nine crystalline faces, a slab half as thick again moved it by 0.01 eV on average (1%) and 0.08 at most, but on rutile TiO₂(110) the thickness moved it by up to 0.3 eV (12%).", "notes": ["The energies here count from a higher, metastable form."], "adsorption_energy_eV": {"r²SCAN+rVV10": -1.67, "rev-vdW-DF2": -1.22, "RPBE-D3": -1.07, "HSE06-D3": -1.72, "ωB97M-V": -1.64}, "agreement": "The 5 functionals agree on the sign. They span 0.65 eV, or 39% of r²SCAN+rVV10's value.", "log10_of_the_desorption_rate_per_s": {"about": "Only an estimate, which takes the binding energy for the barrier. Its prefactor of 1e16 per second is assumed, and could be off by two or three powers of ten. Each 0.1 eV of error in the energy is about another, and r²SCAN+rVV10 mostly binds too strongly, so the true rate is probably higher, and may lie outside the range. A reaction may come first.", "150 °C": {"r²SCAN+rVV10": -4, "range_over_the_functionals": [-4, 3]}, "300 °C": {"r²SCAN+rVV10": 1, "range_over_the_functionals": [1, 7]}}, "in_r²SCAN+rVV10": {"geometry": {"about": "A bond here is a distance within 0.4 Å of the sum of two covalent radii, or 0.3 Å with H.", "binding": "1 of its C is bonded to 1 Hf of the surface; its Ga is bonded to 1 O of the surface; 1 of its H is bonded to 1 Hf of the surface.", "bonds_to_the_surface": {"adsorbate C (which had bonds to 1 Ga and 3 H) to surface Hf (which had bonds to 5 O)": {"ang": [2.5], "bond_index_ICOBI": [0.35]}, "adsorbate Ga (which had bonds to 3 C) to surface O (which had bonds to 2 Hf)": {"ang": [1.96], "bond_index_ICOBI": [0.52]}, "adsorbate H (which had bonds to 1 C) to surface Hf (which had bonds to 5 O)": {"ang": [2.36], "bond_index_ICOBI": [0.04]}}, "height_of_its_lowest_C_over_the_outermost_O_ang": 1.41, "its_most_changed_bonds_free_and_adsorbed_ang": {"Ga–C": [[1.96, 2.12], [1.96, 1.977], [1.96, 1.947]], "C–H": [[1.092, 1.106], [1.09, 1.097], [1.093, 1.089], [1.094, 1.097]]}, "angles_free_and_adsorbed_deg": {"at its bonded Ga": [[119.9, 120.0, 120.1], [104.4, 107.8, 127.4]]}, "largest_move_in_the_slab_but_for_H_ang": {"O": 0.27}, "shortest_distance_to_its_periodic_images_ang": 5.48}, "parts_of_the_energy_eV": {"straining_the_slab": 0.6, "straining_the_adsorbate": 0.98, "between_its_periodic_images_without_the_slab": 0.0, "joining_the_two_in_those_shapes": -3.25}, "rVV10's_term_within_the_whole_eV": -0.48, "bader_charges_e": {"net_on_the_adsorbate's_atoms": 0.02, "at_its_closest_bonds_before_and_after": {"adsorbate C (which had bonds to 1 Ga and 3 H)": [-0.41, -0.63], "adsorbate Ga (which had bonds to 3 C)": [1.31, 1.41], "surface O (which had bonds to 2 Hf)": [-1.32, -1.36], "adsorbate H (which had bonds to 1 C)": [-0.01, 0.01]}}, "dipole_of_the_free_adsorbate_debye": 0.0, "shift_of_the_vacuum_level_on_adsorption_eV": -0.29, "other_relaxed_structures": [{"binding": "1 of its C is bonded to 1 Hf of the surface; its Ga is bonded to 1 O of the surface.", "closest_bonds": ["adsorbate C (which had bonds to 1 Ga and 3 H) to surface Hf (which had bonds to 5 O), 2.44 Å", "adsorbate Ga (which had bonds to 3 C) to surface O (which had bonds to 2 Hf), 1.93 Å"], "energy_from_the_same_zero_eV": -1.66}], "structure": {"about": "In Å, from the slab's nearest atom, with z along the outward normal.", "cell_ang": [[10.179, 0.0, 0.0], [0.0, 10.368, 0.0], [0.0, 0.0, 31.0]], "adsorbate": ["Ga -0.51 0.35 1.86", "C -0.34 2.29 2.18", "H 0.70 2.57 2.35", "H -0.92 2.50 3.09", "H -0.75 2.98 1.43", "C -2.58 0.04 1.55", "H -2.83 0.38 2.56", "H -2.65 -1.05 1.55", "H -3.47 0.43 1.03", "C 0.15 -1.10 2.99", "H -0.15 -2.07 2.59", "H 1.24 -1.09 3.04", "H -0.24 -1.01 4.00"], "nearest_atoms_of_the_slab": ["O 0.00 0.00 0.00", "O -3.07 -2.81 0.26", "O -5.40 -0.04 -0.02", "Hf -1.90 1.31 -0.49", "O -3.09 2.69 0.27", "O 2.11 2.53 0.27", "O -0.26 5.16 0.01", "Hf -4.15 -1.40 -0.80", "O -0.57 2.52 -1.34", "O -2.58 -0.27 -1.64", "Hf 0.91 3.77 -0.82", "O 2.10 -2.70 0.28", "Hf 1.02 -1.46 -0.90", "Hf -1.77 -3.97 -0.64", "O -2.93 2.23 -2.29", "O -5.64 2.55 -1.41", "Hf -6.88 1.25 -0.65"]}}, "orbital_levels_from_the_vacuum_eV": {"about": "A thin slab's edges differ from a thick crystal's, and may be those of either face. An empty level within 1.2 eV of the vacuum is left out.", "r²SCAN+rVV10": {"clean_slab_over_the_whole_zone": {"highest_filled": -7.39, "lowest_empty": -3.16}, "free_adsorbate": {"highest_filled": -6.41}, "with_the_adsorbate_on_the_mesh": {"highest_filled": -6.53, "lowest_empty": -2.85, "shares_of_those_on_the_adsorbate": [0.79, 0.0]}}, "HSE06": {"clean_slab_over_the_whole_zone": {"highest_filled": -8.09, "lowest_empty": -2.76}, "free_adsorbate": {"highest_filled": -7.02}, "with_the_adsorbate_on_the_mesh": {"highest_filled": -7.09, "lowest_empty": -2.49, "shares_of_those_on_the_adsorbate": [0.82, 0.0]}}}, "runs_below": "They are those on the slab with its adsorbate, and any that ran out of memory. The references' had like inputs, and are left out with their warnings. The first steps were stopped after six on purpose, which the DFT code can call a failure.", "run_times": ["relaxations with a learned potential, and not DFT (109 atoms): 45 s on one shared H100.", "search for poses with the learned potential PET-MAD-S 1.6.0 and D3 (109 atoms): 800 s on 16 vCPUs (Intel Xeon).", "r²SCAN+rVV10 first steps from several poses in the DFT code, 3 runs (109 atoms): 287 to 497 s each on 8 vCPUs (AMD EPYC, Intel Xeon).", "r²SCAN+rVV10 relaxation, 3 runs (109 atoms): 85 to 175 s each on 8 vCPUs (AMD EPYC).", "r²SCAN+rVV10 single point, 2 runs (109 atoms): 231 to 262 s each on 8 vCPUs (AMD EPYC).", "rev-vdW-DF2 and RPBE single points (109 atoms): 73 s on 8 vCPUs (AMD EPYC).", "HSE06 single point (109 atoms): 17 s on one H200.", "ωB97M-V single point (109 atoms): 30 s on one H200."]}